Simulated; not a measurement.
{"title": "C₂H₂(g) → C₂H₂*, at two neighbouring top atoms (bare Si and bare Si) on otherwise H-covered 4H-SiC(0001)", "sort": "addition to dangling bonds", "process": "epitaxy on 4H-SiC from the vapour, or its doping, pretreatment or contamination", "equation": "C₂H₂(g) → C₂H₂*", "surface": "H-covered 4H-SiC(0001): the face that ends in Si. Each dangling bond bears H, except at the reacting site. The site is two neighbouring top atoms (Si and Si), which are bare. What it costs to uncover a site isn't counted. In the equation, * marks a group on the surface.", "molecules": ["acetylene"], "series": [{"series": "addition to dangling bonds, as the reaction changes (crystal: 4H-SiC; face: (0001); cover of the other sites: H; at two neighbouring top atoms (bare Si and bare Si))", "what_changes": "the reaction", "here": "C₂H₂(g) → C₂H₂*"}, {"series": "addition to dangling bonds, as the face changes (reaction: C₂H₂(g) → C₂H₂*; crystal: 4H-SiC; cover of the other sites: H)", "what_changes": "the face", "here": "(0001), at two neighbouring top atoms (bare Si and bare Si)"}], "method": {"slab": "The slab has 8 atomic layers, and was built at the bulk's r²SCAN+rVV10 lattice constants. Its lowest two layers are held, as is the underside's ending of H. The top's reconstruction and cover were chosen, and weren't tested against others. For this record DFT relaxed all but the 36 held atoms of the slab's 118 (Si₄₈C₄₈H₂₂), in a periodic cell of 10.65 by 10.65 Å at 120° (0.98 nm²) that is 25 Å high.", "dft": "Plane-wave PAW DFT in our DFT code, with a cutoff of 510 eV (around which the plane waves fade out), a 2×2 mesh of k-points shifted from Γ by 0.5 and 0.5 of a step, Gaussian smearing of 0.02 eV and a dipole correction. Each gas is one molecule in a box, at the same cutoff. Structures were converged on r²SCAN+rVV10's own forces, to 0.03 eV/Å unless a doubt says otherwise, by our optimiser, in which a learned potential only chooses the next point. Each energy is then a single point with a search for lower electronic states, magnetic ones included. The values in HSE06-D3(BJ), rev-vdW-DF2, RPBE and ωB97M-V are such single points on r²SCAN+rVV10's structures, and not those methods' own minima or saddles. RPBE has no dispersion term, so can put a state that dispersion binds, as it does a large adsorbed molecule, far too high.", "search": "Paths were searched with the potential PET-MAD (PET-MAD-S 1.6, learned from r²SCAN without spin), with D3(BJ) added. From 1 choice of reacting atoms it relaxed 240 poses with the bonds half made, tried to climb from 1 of them to saddles, and drove the bonds from 30 other starts, and found 30 paths, repeats included. One of the lowest paths was then tried in DFT. A lower path, or another reaction altogether, may exist. Any barrier between the gas and the path's start wasn't searched for in DFT.", "zero_point_terms": "They are harmonic, from the vibrations of 16 atoms at and around the reacting bonds, with all the others held. Each is for r²SCAN+rVV10's own states, and needn't suit a method whose value is between others.", "warnings": "The optimiser's points go through the program's interface for dynamics, which can warn of a trajectory's energy whenever the search jumps to an unrelated structure. A real change of electronic state at a given structure shows against its single point, and is then listed as a doubt."}, "known_errors": ["This sort of step missed our check against measurements. Against the measured activation energy of acetylene's sticking on Si(001), with zero-point terms added and the lowest of our mechanisms, r²SCAN+rVV10 was 0.50 eV too low (311% of its size). On the same structures the error was 0.48 eV (302%) in HSE06-D3(BJ), 0.41 eV (255%) in rev-vdW-DF2, 0.01 eV (6%) in RPBE. An apparent activation energy of sticking is only a rough measure of the saddle's energy from the gas.", "In 94 random steps of this kind, a second search with two to four times the tries found a path more than 0.1 eV lower, or one with no barrier, in 6, where barriers averaged 1.0 eV. Six slower ones hadn't ended, and neither search can find a mechanism that wasn't among its routes.", "On our structures, mostly of non-metals, VASP's single points repeated 133 of r²SCAN+rVV10's barriers to 0.008 eV on average (1% of their mean size), and 159 reaction energies to 0.012 eV (1%). A finer k-mesh moved such values by under 0.01 eV on average (under 1%), and by 0.17 eV at most.", "Energies are electronic ones, extrapolated to no smearing, with no zero-point, thermal or entropy terms and no spin–orbit coupling. They hold for this slab and coverage, and the slab's size wasn't varied for this case."], "doubts": ["Some of these results are doubtful; see the notes after them."], "reacting_bonds": {"site_and_mechanism": "one C atom bonds to each site", "bonds_to_form": ["C119–Si5", "C120–Si1"]}, "outcome": "No barrier was found along this path. DFT followed it downhill to the reacted state. It starts 0.21 eV below the reactants apart, with the gas's nearest atom 3.1 Å from one of the surface's.", "values": [{"quantity": "barrier from the path's start to its end", "definition": "No saddle was found, in r²SCAN+rVV10. The other methods didn't test that.", "eV": {"r²SCAN+rVV10": 0.0}}, {"quantity": "reaction energy", "definition": "The energy of the path's end less that of the reactants apart. It's negative where the step releases energy. The product is the minimum in which this path ends, and may not be the lowest.", "eV": {"r²SCAN+rVV10": -4.37, "HSE06-D3(BJ)": -4.68, "rev-vdW-DF2": -4.31, "RPBE": -3.66, "ωB97M-V": -4.74}, "agreement": "The slab's 4 methods with dispersion agree on the sign, and span 0.43 eV, or 10% of r²SCAN+rVV10's value. RPBE, without dispersion, has the same sign as r²SCAN+rVV10.", "zero_point_term_to_add_eV": {"r²SCAN+rVV10": 0.16}}], "states": {"about": "All of these are r²SCAN+rVV10's, unless a key names another method. An atom's number is its place in the cell, and a bonded neighbour is any atom within about 1.3 times the sum of the covalent radii, which at a saddle can be a mere contact. Energies count from the surface before the step, with any arriving gas far away. Stiff vibrations are the harmonic ones above 1300 cm⁻¹, of the atoms around the reacting bonds alone. Bader's charges are left out where their basins were doubtful, and on a slab with covalent bonds between like atoms, where their signs can mislead. Löwdin's are on another scale, and are too positive by the electrons that their orbitals miss, as their mean shows. Atoms' moments are Hirshfeld's. A slab's gap and edges are those of the whole thin slab at its k-points, surface states and underside included, so they aren't the material's own. Those points omit Γ, so they can overstate even the slab's gap, and serve only to compare states. Where a molecule has no bound empty level, its LUMO is a state of its box. The dipole is the whole cell's, and is positive where its positive end is on top.", "in_order": [{"state": "the surface before the step", "is": "a minimum", "bonded_neighbours_Å": {"Si1": "C23 1.88, C15 1.88, C13 1.88", "Si5": "C19 1.88, C15 1.88, C18 1.88"}, "bader_charges_e": {"Si1": 2.16, "Si5": 2.16}, "loewdin_charges_e": {"Si1": 0.81, "Si5": 0.81, "mean of all atoms": 0.04}, "moments_muB": {"cell": -2.0, "Si1": -0.61, "Si5": -0.61, "C15": -0.11}, "gap_eV": {"r²SCAN+rVV10": 1.67, "HSE06-D3(BJ)": 2.09}, "band_edges_from_the_vacuum_eV": {"r²SCAN+rVV10": {"highest_filled": -5.28, "lowest_empty": -3.61}, "HSE06-D3(BJ)": {"highest_filled": -5.52, "lowest_empty": -3.43}}, "dipole_e_Å": -1.01}, {"state": "the arriving gas", "is": "a molecule of C₂H₂", "stiff_vibrations_per_cm": [2062, 3416, 3518], "bonded_neighbours_Å": {"C119": "H122 1.06, C120 1.20", "C120": "H121 1.06, C119 1.20"}, "loewdin_charges_e": {"C119": -0.16, "C120": -0.16, "mean of all atoms": 0.05}, "homo_lumo_gap_eV": {"r²SCAN+rVV10": 7.35, "HSE06-D3(BJ)": 7.76}}, {"state": "the path's start", "is": "no minimum, but the point from which DFT's free relaxation began, as the potential's search placed it", "energy_eV": -0.21, "lengths_Å": {"C119–Si5": 3.28, "C120–Si1": 3.29}}, {"state": "the path's end", "is": "a minimum", "energy_eV": -4.37, "lengths_Å": {"C119–Si5": 1.9, "C120–Si1": 1.9}, "stiff_vibrations_per_cm": [1477, 3101, 3122], "bonded_neighbours_Å": {"Si1": "C15 1.86, C13 1.89, C23 1.90, C120 1.90", "Si5": "C15 1.86, C18 1.89, C19 1.90, C119 1.90", "C119": "H122 1.09, C120 1.35, Si5 1.90", "C120": "H121 1.09, C119 1.35, Si1 1.90"}, "bader_charges_e": {"Si1": 2.86, "Si5": 2.86, "C119": -0.73, "C120": -0.73, "sum over the atoms from the gas": -1.39}, "loewdin_charges_e": {"Si1": 1.08, "Si5": 1.08, "C119": -0.37, "C120": -0.37, "mean of all atoms": 0.04}, "gap_eV": {"r²SCAN+rVV10": 3.06, "HSE06-D3(BJ)": 3.7}, "dipole_e_Å": -0.81}]}, "structures": {"about": "Positions in Å of the reacting groups and the atoms that hold them, with the vacuum along +z. The slab is periodic in its plane, so two bonded atoms may be printed a cell apart. The minima and saddles are r²SCAN+rVV10's.", "the path's start": "Si1 1.77 -0.01 15.22; Si5 1.77 3.09 15.22; C13 3.56 0.00 14.63; C15 0.88 1.54 14.65; C18 3.56 3.07 14.63; C19 0.88 4.62 14.62; C23 0.88 -1.55 14.61; C119 1.92 2.11 18.35; C120 1.63 0.94 18.37; H121 1.37 -0.09 18.46; H122 2.18 3.14 18.42", "the path's end": "Si1 1.77 0.09 15.26; Si5 1.77 2.98 15.26; C13 3.55 0.01 14.64; C15 0.85 1.54 14.52; C18 3.55 3.06 14.64; C19 0.90 4.58 14.69; C23 0.90 -1.50 14.69; C119 1.85 2.21 17.00; C120 1.85 0.86 17.00; H121 2.05 0.32 17.92; H122 2.05 2.75 17.93"}, "notes_on_the_results": {"doubts": ["The total spin changes between the reactants apart and the path's start. The crossing between the spin states wasn't calculated, and may lie higher or slow the step.", "The program warned of the electronic state or energy of the surface before the step (changed order).", "The program warned of the electronic state or energy of the path's start (changed order)."]}, "run_times": ["relaxations with the learned potential PET-MAD and D3(BJ) (118 atoms): 30 s on 8 vCPUs (Intel Xeon).", "r²SCAN+rVV10 relaxation in our DFT code, with the learned potential PET-MAD choosing the steps, 6 runs (118 to 122 atoms): 130 to 227 s each on 16 vCPUs (AMD EPYC, Intel Xeon).", "r²SCAN+rVV10 single point in our DFT code, with a search for lower electronic states, 8 runs (118 to 122 atoms): 111 to 360 s each on 16 vCPUs (AMD EPYC, Intel Xeon).", "search for the step's paths with the learned potential PET-MAD and D3(BJ), 2 runs (122 atoms): 183 to 534 s each on 16 vCPUs (AMD EPYC, Intel Xeon).", "r²SCAN+rVV10 relaxation of a molecule in our DFT code, with the learned potential PET-MAD choosing the steps (4 atoms): 30 s on 8 vCPUs (AMD EPYC).", "r²SCAN+rVV10 single point of a molecule in our DFT code, with a search for lower electronic states (4 atoms): 27 s on 8 vCPUs (AMD EPYC).", "r²SCAN+rVV10 search for saddles and their ends in our DFT code, with the learned potential PET-MAD choosing the steps, 2 runs (122 atoms): 822 to 1,504 s each on 16 vCPUs (AMD EPYC).", "search for the lowest product with the learned potential PET-MAD and D3(BJ) (122 atoms): 111 s on 16 vCPUs (AMD EPYC).", "rev-vdW-DF2 single point of a molecule in our DFT code, with a search for lower electronic states (4 atoms): 10 s on 8 vCPUs (AMD EPYC).", "RPBE single point of a molecule in our DFT code, with a search for lower electronic states (4 atoms): 5 s on 8 vCPUs (AMD EPYC).", "HSE06-D3(BJ) single point of a molecule in our DFT code, with a search for lower electronic states (4 atoms): 11 s on 8 vCPUs (AMD EPYC).", "ωB97M-V single point of a molecule in our DFT code, with a search for lower electronic states (4 atoms): 32 s on 8 vCPUs (AMD EPYC).", "rev-vdW-DF2 single point in our DFT code, with a search for lower electronic states, 3 runs (118 to 122 atoms): 46 to 92 s each on 16 vCPUs (AMD EPYC).", "RPBE single point in our DFT code, with a search for lower electronic states, 3 runs (118 to 122 atoms): 91 to 421 s each on 16 vCPUs (AMD EPYC, Intel Xeon).", "HSE06-D3(BJ) single point in our DFT code, with a search for lower electronic states (118 atoms): 13 s on one H200.", "ωB97M-V single point in our DFT code, with a search for lower electronic states (118 atoms): 35 s on one H200.", "HSE06-D3(BJ) single point in our DFT code, with a search for lower electronic states, 2 runs (122 atoms): 269 to 492 s each on 16 vCPUs (AMD EPYC).", "ωB97M-V single point in our DFT code, with a search for lower electronic states, 2 runs (122 atoms): 1,033 to 2,645 s each on 16 vCPUs (AMD EPYC, Intel Xeon).", "r²SCAN+rVV10 force constants by finite differences in our DFT code, 3 runs (118 to 122 atoms): 505 to 5,460 s each on 16 vCPUs (AMD EPYC, AMD EPYC 9755, Intel Xeon).", "r²SCAN+rVV10 force constants by finite differences in our DFT code (4 atoms): 42 s on 8 vCPUs (AMD EPYC)."]}